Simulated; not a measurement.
{"material": "rutile TiO₂ with 1 Si for Ti in 8 formula units, stress-free", "wanted": "its permittivity, soft modes and gap, as a capacitor's dielectric", "series": ["rutile TiO₂ with 1 M for Ti in 8 formula units, stress-free: M changes", "rutile TiO₂ with n times 1 Si for Ti, in the lowest arrangement found, stress-free: the share changes", "rutile TiO₂ with n times 1 Si for Ti, with its cations in a quasi-random order, stress-free: the share changes"], "method": "Plane-wave PAW DFT in VASP 6.6.1 (a patched build, r10), at 0 K and without spin, in a neutral periodic cell, Ti₇SiO₁₆. It has a cutoff of 600 eV, mostly the GW potentials, a correction for Pulay stress, and 16 k-points, moved a quarter of a step off Γ. The learned potential PET-MAD searched for distortions from 34 shaken starts, and PBEsol relaxed its lowest 2 minima and went on from the lowest. Each functional relaxed the atoms and the lattice itself, and went on downhill wherever a vibration at Γ was unstable, alone or with a strain, whose stiffness was taken from the learned potential. So only distortions with this cell's period were tried. Force constants are by central differences: along all 69 directions in PBEsol, and along the soft and polar ones (11 in r²SCAN+rVV10 and 11 in the LDA) in the others, with PBEsol's between the rest. Optical permittivities and Born charges are by perturbation theory, which VASP doesn't have for meta-GGAs. So each permittivity that is labelled r²SCAN+rVV10 has that functional's structure and forces, but PBEsol's optical part and Born charges on that structure. For fields of 1 MV/cm, the atoms are relaxed at fixed strain under the field's forces on their zero-field Born charges, with the symmetry that the field leaves. Gaps are on a finer mesh through Γ. A hybrid's is for the r²SCAN+rVV10 structure, as PBEsol's gap there plus the hybrid's change from it on a coarse mesh. The dielectric-dependent hybrid is PBE0 with its share of exact exchange set to 1 over PBEsol's mean optical permittivity there.", "definitions": "Permittivities are relative and at fixed strain, for one domain with classical ions at 0 K, and have no part from moving walls, hopping defects or carriers. a, b and c are the conventional axes of the ideal rutile structure, as this cell deforms them. Where it shears them, values along a, b and c are along the three perpendicular directions that lie nearest to them. A mean is a third of the trace. A numerical range is for every force constant being 0.1 eV/Å² stiffer or softer, and a permittivity is given as over a value where a direction that carries a dipole is too flat to resolve. The permittivity between two fields is the change in electric displacement over the change in field, each applied to the relaxed cell. An axis's soft mode is the lowest transverse vibration that gives at least a tenth of the ions' permittivity along it, or else the one that gives most. Where several give about a tenth, a slight change in the forces can change which that is. A negative frequency is an imaginary one. A polar distortion is one that allows a polarisation which the ions on their ideal sites wouldn't, and may be only a dopant's off-centring. Shifts are from the nearest ideal sites, less the anions' mean shift. Their polarisation has no part from the electrons, and includes that of the atoms that move around a dopant or vacancy, which isn't ferroelectricity. Space groups hold within 0.012 Å, and coordinations are Hoppe's effective ones. A cell's framework is the bonds of the cations on Ti's sites, up to 1.3 times each one's mean length. The cell counts as its phase while it keeps most of the ideal framework's bonds, gains few others, and keeps roughly its shape, so it may be tilted, distorted, or rebuilt around a dopant.", "known_errors": ["Against measurements, where the first method is judged by marks that were set beforehand. In these checks alone, a cell with any polar distortion counts as having a 1/ε of 0, since none of the measured crystals is ferroelectric.", "1/ε of rutile, anatase, SnO₂ and GeO₂ at room temperature, in r²SCAN+rVV10, PBEsol and the LDA: 7 values are off by a mean 27%, 31% and 21%, or with signs −23%, −31% and −19% (mark 20%). That misses.", "1/ε of rutile, titanates and BaZrO₃ under 50 K, in r²SCAN+rVV10, PBEsol and the LDA: 6 values are off by a mean 32%, 49% and 31%, or with signs −27%, −49% and −2.7% (mark 20%). That misses.", "1/ε between undoped oxides or their axes, in r²SCAN+rVV10, PBEsol and the LDA: 20 changes are off by 23%, 24% and 26% of their mean size (mark 50%); the sign is right in 20, 20 and 20 of 20 (mark 80%). That passes. Scored again afterwards, with each polar cell's own permittivity: 20 changes are off by 24%, 26% and 26% of their mean size; the sign is right in 20, 19 and 20 of 20.", "1/ε with doping or alloying, in rutile, perovskites and MgO, where Al in rutile has only a sign, in r²SCAN+rVV10, PBEsol and the LDA: 7 changes are off by 132%, 122% and 136% of their mean size (mark 50%); the sign is right in 8, 5 and 7 of 10 (mark 80%). That misses. Scored again afterwards, with each polar cell's own permittivity: 7 changes are off by 62%, 72% and 63% of their mean size; the sign is right in 8, 6 and 7 of 10.", "SrTiO₃'s permittivity between ±1 MV/cm at room temperature, from a fit that is probably extrapolated, and which of two directions in rutile a field lowers more, in r²SCAN+rVV10, PBEsol and the LDA: 1 value is off by 39%, 54% and 17%, or with signs 39%, 54% and 17% (mark 30%); the sign is right in 1, 1 and 1 of 1 (mark 100%). That misses.", "Undoped oxides' soft modes at room temperature, in r²SCAN+rVV10, PBEsol and the LDA: 11 values are off by a mean 17%, 27% and 15%, or with signs −14%, −27% and −9% (mark 15%). That misses.", "Undoped oxides' lattice constants at room temperature, in r²SCAN+rVV10, PBEsol and the LDA: 12 values are off by a mean 0.2%, 0.3% and 1.2%, or with signs −0.2%, −0.3% and −1.2% (mark 0.5%). That passes.", "Undoped oxides' optical permittivity, which for the first method is PBEsol's on its structure, in r²SCAN+rVV10, PBEsol and the LDA: 7 values are off by a mean 15%, 16% and 15%, or with signs 15%, 16% and 15% (mark 10%). That misses.", "Undoped oxides' gaps, mostly optical ones, in HSE06, the dielectric-dependent hybrid, r²SCAN+rVV10, PBEsol and the LDA: 18 values are off by a mean 8%, 6%, 29%, 42% and 40%, or with signs −2.6%, 3.0%, −29%, −42% and −40% (mark 10%); 11 changes are off by 38%, 20%, 38%, 48% and 43% of their mean size (mark 50%); the sign is right in 10, 11, 10, 9 and 10 of 11 (mark 80%). That passes.", "Undoped rutile TiO₂ is much too soft here. Its permittivity in r²SCAN+rVV10 is about 270 along a and 440 along c, against a measured 90 and 167 at room temperature, and 115 and 251 at 4 K (Samara and Peercy). So it probably turns polar too readily with strain or dopants. In PBEsol even the stress-free crystal distorts, by its vibration at (½, ½, ¼), which the real one doesn't.", "A ferroelectric cell's permittivity is that of one frozen domain. So a dopant or strain that makes it more polar can lower it here, and yet raise it at room temperature, by bringing the Curie point nearer. No such permittivity has a check against measurements.", "A finer k-mesh moved a soft mode's force constant by up to 0.1 eV/Å² in rutile, anatase and SrTiO₃, which is about 3% of a permittivity of 100, and 30% of one of 1,000. Equivalent axes can differ by as much. Four cases were repeated whole on finer meshes, which moved their gaps by under 1%.", "In the first 63 repeats in Quantum ESPRESSO, with other potentials, PBEsol's 1/ε differed by a median 3%. Soft crystals differed more: KTaO₃'s permittivity was about 330 here and 2,500 there, and BaO's 109 and 75.", "A doped cell is one arrangement, and not an average over them. So the arrangement, and the cell's shape, can decide the sign of a change, and of a trend with the share.", "The learned potential slightly favours polar forms. Of the first 135 cells that were searched again from another seed, two ended lower, by 1 and 4 meV per formula unit. "], "static_permittivity_along_a_b_c": {"r²SCAN+rVV10": [85.2, 85.2, 118], "PBEsol": [89.0, 89.0, 149], "LDA": [80.6, 80.6, 123]}, "mean_static_permittivity": {"r²SCAN+rVV10": 96.2, "PBEsol": 109, "LDA": 94.6}, "principal_static_permittivities": {"r²SCAN+rVV10": [78.1, 91.9, 119], "PBEsol": [76.3, 101, 151], "LDA": [77.3, 83.6, 123]}, "optical_permittivity_along_a_b_c": {"PBEsol on the r²SCAN+rVV10 structure": [6.72, 6.72, 8.04], "PBEsol": [6.61, 6.61, 7.98], "LDA": [6.79, 6.79, 8.08]}, "along c (the most polarisable axis in PBEsol)": {"static_permittivity's_numerical_range": {"r²SCAN+rVV10": [115, 122], "PBEsol": [143, 156], "LDA": [119, 126]}, "permittivity_between_fields_of_±1_MV_per_cm": {"r²SCAN+rVV10": 115, "PBEsol": 137, "LDA": 118}, "polarisation_gained_in_each_field_uC_per_cm2": {"r²SCAN+rVV10": [10.09, 10.09], "PBEsol": [12.07, 12.07], "LDA": [10.39, 10.39]}, "energy_stored_in_each_field_J_per_cm3": {"r²SCAN+rVV10": [4.96, 4.96], "PBEsol": [5.74, 5.74], "LDA": [5.09, 5.09]}}, "soft_mode_along_a_b_c_per_cm": {"r²SCAN+rVV10": [171, 171, 125], "PBEsol": [79, 79, 114], "LDA": [160, 160, 125]}, "its_share_of_the_ions'_permittivity": {"r²SCAN+rVV10": [0.24, 0.24, 0.37], "PBEsol": [0.13, 0.13, 0.47], "LDA": [0.29, 0.29, 0.4]}, "the_cell's_lowest_and_highest_optical_vibration_per_cm": {"PBEsol": [73, 812]}, "gap_eV": {"r²SCAN+rVV10": 2.22, "PBEsol": 1.86, "LDA": 1.81, "HSE06": 3.43, "dielectric-dependent hybrid": 3.14}, "dielectric-dependent_hybrid's_share_of_exact_exchange": 0.14, "space_group": {"r²SCAN+rVV10": "C2/m", "PBEsol": "C2/m", "LDA": "C2/m"}, "a_b_c_A": {"r²SCAN+rVV10": [4.539, 4.539, 2.921], "PBEsol": [4.551, 4.551, 2.913], "LDA": [4.506, 4.506, 2.895]}, "angles_deg": {"r²SCAN+rVV10": [89.9, 89.9, 89.8], "PBEsol": [89.9, 89.9, 89.7], "LDA": [90.0, 90.0, 89.9]}, "volume_per_formula_unit_A3": {"r²SCAN+rVV10": 30.09, "PBEsol": 30.16, "LDA": 29.39}, "mean_polar_shift_of_Ti_along_a_b_c_A": {"r²SCAN+rVV10": [0.0, 0.0, 0.0], "PBEsol": [0.0, 0.0, 0.0], "LDA": [0.0, 0.0, 0.0]}, "what_explains_them_in_r²SCAN+rVV10": {"by_element": {"Ti": {"mean_bond_A": 1.944, "shortest_bond_A": 1.873, "coordination": 5.8, "largest_shift_A": 0.15, "mean_PBEsol_born_charge_along_a_b_c_e": [5.9, 5.9, 7.21]}, "Si": {"mean_bond_A": 1.807, "shortest_bond_A": 1.78, "coordination": 5.9, "largest_shift_A": 0.0, "mean_PBEsol_born_charge_along_a_b_c_e": [4.7, 4.7, 5.33]}, "O": {"largest_shift_A": 0.16, "mean_PBEsol_born_charge_along_a_b_c_e": [-2.87, -2.87, -3.49]}}, "framework's_bonds": {"ideal": 48, "lost": 0, "new": 0}, "valence_edge": {"over_the_mean_potential_at_the_oxygen_cores_eV": 122.89, "elements'_shares": {"O": 0.98}}, "conduction_edge": {"over_the_mean_potential_at_the_oxygen_cores_eV": 125.11, "elements'_shares": {"Ti": 0.92, "O": 0.07}}}, "changes": {"from": "rutile TiO₂, stress-free", "1000 over the mean static permittivity": {"r²SCAN+rVV10": 7.3, "PBEsol": 7.1, "LDA": 6.5, "methods_agree_on_the_sign": "yes"}, "the permittivity between fields of ±1 MV/cm along the most polarisable axis": {"r²SCAN+rVV10": -189.0, "PBEsol": -278.0, "LDA": -154.0, "methods_agree_on_the_sign": "yes"}, "the gap, in eV": {"r²SCAN+rVV10": 0.01, "PBEsol": -0.01, "LDA": -0.03, "HSE06": 0.03, "dielectric-dependent hybrid": 0.14, "methods_agree_on_the_sign": "no"}}, "r²SCAN+rVV10_structure": {"cell_A": [[4.548, 4.548, 0.006], [4.531, -4.531, 0.0], [-4.543, -0.013, -5.845]], "fractional_positions": {"Ti": "0.3487 0.8715 0.7429; 0.9013 0.3785 0.7571; 0.2612 0.2485 0.4970; 0.6250 0.1250 0.2500; 0.9888 0.0015 0.0030; 0.7301 0.7486 0.4973; 0.5199 0.5014 0.0027", "Si": "0.1250 0.6250 0.2500", "O": "0.3752 0.1806 0.7521; 0.3752 0.5715 0.7521; 0.0514 0.7375 0.4751; 0.4243 0.7380 0.4761; 0.1250 0.3311 0.2500; 0.1250 0.9189 0.2500; 0.1986 0.5125 0.0249; 0.8748 0.0694 0.7479; 0.8748 0.6785 0.7479; 0.5597 0.2530 0.5060; 0.9491 0.2508 0.5016; 0.6250 0.4273 0.2500; 0.3009 0.9992 0.9984; 0.6903 0.9970 0.9940; 0.6250 0.8227 0.2500; 0.8257 0.5120 0.0239"}}, "run_times": ["a search with the learned potential PET-MAD, 4 runs (24 atoms): 45 to 101 s each on 16 vCPUs (AMD EPYC, Intel Xeon).", "PBEsol relaxation in VASP, 9 runs (24 atoms): 67 to 534 s each on 16 vCPUs (AMD EPYC).", "PBEsol forces on displaced atoms in VASP, 5 runs (24 atoms): 578 to 941 s each on 16 vCPUs (AMD EPYC, Intel Xeon).", "r²SCAN+rVV10 relaxation in VASP, 4 runs (24 atoms): 225 to 950 s each on 16 vCPUs (AMD EPYC).", "PBEsol permittivity and Born charges by perturbation theory in VASP, 3 runs (24 atoms): 1,327 to 1,713 s each on 16 vCPUs (AMD EPYC, Intel Xeon).", "r²SCAN+rVV10 forces on displaced atoms in VASP, 6 runs (24 atoms): 733 to 926 s each on 16 vCPUs (AMD EPYC).", "r²SCAN+rVV10 relaxation under constant forces in VASP (24 atoms): 1,374 s on 16 vCPUs (AMD EPYC).", "r²SCAN+rVV10 levels on a fine mesh in VASP (24 atoms): 797 s on 16 vCPUs (AMD EPYC).", "PBEsol relaxation under constant forces in VASP (24 atoms): 299 s on 16 vCPUs (AMD EPYC).", "PBEsol levels on a fine mesh in VASP, 5 runs (24 atoms): 146 to 321 s each on 16 vCPUs (AMD EPYC, Intel Xeon).", "LDA relaxation in VASP, 4 runs (24 atoms): 54 to 269 s each on 16 vCPUs (AMD EPYC, Intel Xeon).", "LDA forces on displaced atoms in VASP, 6 runs (24 atoms): 68 to 477 s each on 16 vCPUs (AMD EPYC, Intel Xeon).", "LDA permittivity and Born charges by perturbation theory in VASP (24 atoms): 861 s on 16 vCPUs (Intel Xeon).", "LDA relaxation under constant forces in VASP (24 atoms): 223 s on 16 vCPUs (AMD EPYC).", "LDA levels on a fine mesh in VASP (24 atoms): 187 s on 16 vCPUs (Intel Xeon).", "HSE06 single point in VASP, 4 runs (24 atoms): 437 to 786 s each on 32 vCPUs (AMD EPYC, Intel Xeon).", "dielectric-dependent hybrid single point in VASP (24 atoms): 551 s on 32 vCPUs (AMD EPYC)."]}